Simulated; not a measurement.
{"formula": "SrRh5P3", "space_group": "Cmcm", "property": "orbital make-up of the electronic states", "method": {"name": "r²SCAN, with Löwdin's projections of the states", "program": "our DFT code", "known_error": "In our tests on 61 crystals, our DFT code and VASP agreed within 0.05 eV on a centre and 1 point on a share nine times in ten, but another choice of orbitals often changes a share by 10 to 60% of itself, and typically moves a centre by 0.1 eV, or by 0.3 for an early metal's d and 0.7 for a metal's p."}, "notes": ["Our DFT code projects the states on free atoms' orbitals, made orthogonal by Löwdin's method, and our own script averages over energy, so counts and shares are approximate.", "A shell's centre is the mean energy of the middle 80% of its filled states, over all its element's atoms, and its marks are the means around their 10% and 90% points. Its count includes its share of the bonds, so a formally empty shell has one too.", "Energies are from the Fermi level, and states are counted down to −12 eV, or −17 for P 3p. A shell may have gaps between its marks, so its centre is a mean and needn't be a level. Weight in a distant band can pull a mark far out, and the centre too.", "Densities of states are of both spins, and are converged to about 5%, except beside narrow peaks and in dips. Those at the Fermi level are averaged over about 0.1 eV, so beside a steep edge they take in its tail.", "The rest of the states lies in shells that aren't named, such as most elements' outer s, or in no orbital, as between the atoms. Most metals' empty p shells aren't projected on, so their neighbours' counts and shares take in part of that weight.", "The empty d shell of Sr is projected on for the shares, and not for the counts.", "The d shell of Sr is wide enough to take in part of the neighbours' states, so its weight at the Fermi level can be too high."], "values": {"filled_shells": {"Rh 4d": {"electrons_per_atom": 8.3, "centre_eV": -2.95, "lower_mark_eV": -5.9, "upper_mark_eV": -0.9}, "P 3p": {"electrons_per_atom": 3.5, "centre_eV": -4.82, "lower_mark_eV": -6.8, "upper_mark_eV": -1.3}}, "states_at_the_fermi_level_per_eV_per_atom": 0.32, "mean_states_per_eV_per_atom_in_ranges_from_the_fermi_level": {"−1.5 to 0 eV": 0.84, "−0.3 to 0 eV": 0.42, "0 to 0.3 eV": 0.39, "0 to 1.5 eV": 0.39}, "shares_at_the_fermi_level_percent": {"Rh 4d": 69, "P 3p": 19, "Sr 4d": 4, "the rest": 8}, "states_at_the_fermi_level_per_eV_per_atom_of_its_element": {"Sr 4d": 0.12, "Rh 4d": 0.39, "P 3p": 0.18}}, "structure": {"cell": {"a": 3.891, "b": 12.095, "c": 12.194}, "sites": [["Sr", "4c", 0, 0.1549, 0.25], ["Rh", "4a", 0, 0, 0], ["Rh", "8f", 0, 0.2078, 0.5729], ["Rh", "8f", 0, 0.4388, 0.14], ["P", "4c", 0, 0.888, 0.25], ["P", "8f", 0, 0.388, 0.5423]], "relaxed_in": "r²SCAN", "starting_structure": "a calculated one from the Alexandria database"}, "ground_state": {"method": "r²SCAN", "program": "our DFT code", "energy_above_hull_meV_per_atom": 78, "magnetic_order": "none"}, "notes_on_the_results": {"notes": ["Within 1.5 eV of the Fermi level the density of states, per eV and atom and averaged over about 0.1 eV, is highest (1.53) at the lower end of that range. Within 1.5 eV of the Fermi level it is lowest (0.32) at the Fermi level."]}, "run_times": {"this_property": ["Our DFT code, r²SCAN single point with density of states, 2 runs (18 atoms, 300 k-points, 1,944-point k-mesh for the density of states): 2.7 to 3.1 min each on 16 vCPUs (Intel Xeon).", "Of these, the runs added for the analysis of the shells (methods run: r²SCAN) used 49 vCPU-minutes.", "Of these, the runs added for the analysis of the Fermi level (methods run: r²SCAN) used 43 vCPU-minutes.", "A calculation may also rest on runs that weren't added for it."]}}